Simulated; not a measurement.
{"material": "amorphous SiO₂/largely crystalline HfO₂ with an oxide layer of 75% Mo and 25% Ba", "family": "dipole layers between amorphous silica and largely crystalline hafnia", "design": {"dopant": "Mo", "codopant": "Ba", "share": 25}, "added_cations_1e14_per_cm2": {"Ba": 1.81, "Mo": 5.44}, "method": "Learned potentials made this structure. NEP89 quenched the two films, and PET-MAD relaxed them, and then, with every mass set to 25 u, melted the middle of the stack at 5000 K, held it at 3200 K for 4.5 ps, cooled it to 1400 K in 9 ps and then to 100 K, and relaxed it. r²SCAN at 500 eV (PAW, Γ point, dipole correction) then relaxed it for up to 12 steps, towards 0.12 eV/Å. Atoms tagged 0 stayed where the potentials put them, and those tagged 2 moved as one body. The undoped stacks' and crystalline oxides' values were calculated beforehand in the DFT code, with the same PAW files. A threshold shift is the vacuum step of a blank, which is the same stack with a layer of HfO₂, less this stack's.", "check_against_measurements": "This method missed its check: for six elements, differences between mean shifts were 0.32 V off, where 0.25 was allowed and predicting no change gives 0.44. That supports a large change's direction, and not its size. The other quantities are unchecked. No measured shift was compared for Ba. No measured shift was compared for Mo.", "limits": "There is no silicon channel, gate metal or fixed charge, and the layer was put at the interface by hand. The potentials have no explicit long-range electrostatics. PET-MAD's energies favour large dipoles more than r²SCAN's do, so it probably exaggerates differences between layers. The slab's free faces can set its gap. The melt's height is fixed by an assumed volume for each oxide, which the added thickness mostly repeats.", "note": "This is one small glass. Its step scatters from glass to glass by 0.6 to 1.2 V, depending on the layer, so only the mean of many is a prediction. A state's shares are as the DFT code divides it among the atoms, and another division would give other shares.", "zero_of_the_shifts": "The blank only adds HfO₂ to HfO₂, which should shift nothing, yet its vacuum step lies 0.26 ± 0.05 V from that of the stack with no layer, for an unknown cause. So the zero of these shifts is unsure by about that much, and those from the blank were mostly more negative than the measured ones.", "threshold_shift_of_all_cells_V": {"mean": -0.727, "standard_error": 0.089, "cells": 125, "mean_from_the_stack_with_no_layer": -0.458}, "r2SCAN": {"vacuum_step_hafnia_less_silica_eV": -0.431, "slab_gap_eV": 2.22, "highest_filled_state_shares": {"O": 0.95, "Si": 0.0, "Hf": 0.04, "Mo": 0.0, "Ba": 0.0}, "lowest_empty_state_shares": {"O": 0.41, "Si": 0.0, "Hf": 0.01, "Mo": 0.57, "Ba": 0.01}, "threshold_shift_V": -1.399, "largest_force_left_eV_per_angstrom": 0.567, "dopants": {"Ba": {"effective_coordination_number": 6.5, "oxygen_bond_angstrom": 2.754, "share_of_its_oxygens_on_Si": 0.31, "share_of_its_oxygens_on_Hf": 0.5}, "Mo": {"effective_coordination_number": 3.8, "oxygen_bond_angstrom": 1.763, "share_of_its_oxygens_on_Si": 0.22, "share_of_its_oxygens_on_Hf": 0.39}}, "Si_O_Si_bridges": 44, "oxygens_on_one_Si": 9, "O_O_bonds": 0}, "structure_from_the_learned_potentials": {"cell_angstrom": [10.5, 10.5, 30.0], "elements": "O O Si O O Si O O O O Si Si O Si O O Si Si Si O Si O O O Si Si O O O O Si Si O O O O Si O O O O O Si O Si Si O Si O O O O Si O O O O O O O O Si O Si Si Si O O Si O O O O O Hf O O O O O O Hf Hf Hf Hf O Hf Hf O O O O O O O Hf O Hf O O O O O O Hf O Hf Hf O O Hf O Hf O O O O O Hf Hf Hf O O Hf O O O Hf O O O Hf Hf O O Hf O O O O Hf Hf O O O Mo O Ba O O O O O O O Mo O O O Mo O O O O Mo O Mo Ba O O Mo O", "tags": "1001110011011110011100101001010001101000000101000011000101100111111101012112212121111221111122222121122112221122212211111111222211122122121122221111111111111111111111111111", "positions_angstrom": [[5.444, 6.798, 13.48], [4.109, 6.675, 7.17], [1.584, 4.051, 7.693], [7.512, 8.2, 11.87], [6.264, 5.414, 11.202], [3.067, 3.45, 10.205], [2.352, 7.379, 5.417], [8.678, 5.124, 7.31], [3.032, 1.916, 9.936], [0.088, 3.59, 11.244], [1.629, 8.667, 6.138], [4.103, 7.901, 13.461], [0.689, 7.437, 15.051], [1.479, 9.011, 9.269], [6.38, 0.183, 11.818], [1.655, 8.47, 7.764], [7.398, 9.168, 8.226], [2.396, 10.464, 13.345], [7.603, 9.71, 11.319], [2.599, 3.871, 11.741], [3.836, 0.393, 5.995], [2.869, 3.189, 7.225], [4.752, 8.77, 12.209], [0.127, 3.354, 7.529], [2.747, 6.868, 11.027], [7.943, 5.652, 5.946], [7.91, 9.407, 5.126], [0.073, 9.112, 10.086], [6.96, 10.434, 7.306], [1.335, 6.042, 10.964], [5.672, 6.67, 7.59], [6.789, 10.482, 5.685], [5.194, 10.15, 5.445], [1.948, 0.011, 9.073], [3.689, 0.635, 12.545], [5.534, 3.272, 6.352], [10.446, 9.558, 11.653], [0.074, 8.82, 5.65], [6.182, 8.06, 8.286], [6.534, 6.389, 6.259], [7.602, 4.289, 5.074], [2.514, 9.981, 5.743], [3.943, 3.288, 5.996], [4.483, 10.338, 10.074], [9.007, 8.393, 5.852], [4.791, 10.278, 11.672], [3.984, 0.674, 7.601], [2.973, 6.073, 6.164], [8.116, 2.613, 6.977], [3.692, 1.853, 5.241], [0.321, 2.049, 17.042], [1.976, 4.206, 9.27], [9.042, 3.619, 7.825], [3.614, 4.779, 5.342], [7.008, 1.477, 5.041], [3.958, 6.228, 10.184], [8.846, 6.849, 5.299], [2.465, 8.274, 10.32], [3.074, 6.828, 12.629], [8.65, 8.45, 7.45], [5.913, 5.393, 8.558], [3.43, 0.611, 9.116], [9.031, 10.307, 11.848], [1.152, 4.652, 11.783], [9.014, 3.932, 10.985], [5.245, 5.247, 10.019], [0.886, 5.148, 13.335], [4.63, 3.764, 10.061], [7.038, 2.917, 5.811], [7.68, 9.697, 9.702], [1.665, 5.462, 6.915], [1.43, 3.87, 18.975], [0.515, 5.944, 24.953], [6.82, 6.784, 19.753], [2.642, 4.193, 20.811], [8.155, 7.685, 22.944], [5.434, 0.69, 23.139], [4.247, 7.785, 19.538], [8.199, 2.433, 24.898], [4.162, 7.702, 15.218], [0.509, 2.444, 24.958], [5.261, 9.602, 19.698], [2.772, 7.578, 20.885], [8.217, 7.719, 20.772], [8.048, 4.104, 20.748], [0.507, 9.446, 24.959], [6.907, 4.184, 24.526], [0.038, 2.415, 19.545], [9.404, 9.526, 21.243], [1.266, 0.784, 19.306], [6.852, 9.337, 20.928], [4.38, 2.212, 14.753], [8.155, 4.182, 22.94], [8.199, 9.43, 24.904], [5.434, 4.19, 23.136], [1.657, 7.695, 24.53], [0.184, 0.692, 23.142], [7.182, 6.429, 12.602], [2.905, 7.701, 22.943], [6.801, 2.438, 21.102], [9.173, 3.899, 19.132], [8.155, 0.681, 22.946], [5.434, 7.693, 23.138], [9.352, 7.958, 19.102], [5.36, 2.448, 19.621], [0.182, 7.694, 23.143], [4.319, 2.44, 23.425], [6.905, 7.685, 24.529], [4.013, 0.717, 19.349], [9.341, 3.484, 14.52], [1.655, 0.694, 24.533], [8.204, 5.929, 24.899], [9.57, 2.439, 23.427], [6.506, 0.737, 19.337], [5.758, 2.438, 24.953], [2.95, 9.446, 24.903], [5.208, 10.198, 15.6], [9.236, 0.752, 19.26], [5.064, 5.862, 19.27], [10.479, 9.626, 19.335], [2.636, 0.72, 20.793], [8.995, 5.893, 21.307], [5.488, 2.138, 17.317], [7.906, 0.682, 20.811], [2.906, 4.192, 22.94], [2.955, 5.945, 24.894], [2.953, 2.448, 24.902], [9.572, 5.938, 23.427], [1.484, 2.516, 21.076], [4.002, 9.554, 21.358], [4.22, 5.816, 21.237], [9.568, 9.441, 23.43], [6.904, 0.685, 24.53], [1.677, 5.96, 20.757], [5.762, 5.938, 24.95], [4.322, 5.941, 23.421], [4.057, 2.42, 21.268], [0.184, 4.189, 23.142], [3.962, 4.052, 19.226], [9.328, 2.43, 21.267], [1.66, 4.192, 24.528], [4.318, 9.442, 23.428], [5.757, 9.438, 24.956], [2.905, 0.699, 22.946], [5.666, 8.982, 17.772], [10.472, 6.772, 13.705], [1.149, 10.433, 12.265], [8.573, 5.987, 17.562], [2.772, 4.022, 16.25], [10.431, 8.115, 12.485], [6.845, 4.418, 13.861], [8.803, 5.362, 11.678], [5.708, 6.297, 17.201], [7.137, 1.715, 14.747], [0.541, 5.558, 16.919], [7.918, 3.035, 13.751], [2.837, 8.999, 13.767], [8.716, 3.593, 9.429], [9.555, 0.5, 15.118], [5.527, 1.391, 15.728], [6.451, 4.273, 19.429], [3.086, 6.204, 18.017], [0.427, 9.757, 17.205], [7.123, 8.008, 15.615], [0.468, 0.626, 16.046], [1.853, 0.725, 14.704], [2.012, 4.891, 17.55], [3.952, 4.655, 14.096], [8.805, 6.465, 14.16], [1.577, 9.132, 20.491], [5.6, 7.902, 16.365], [8.198, 2.809, 11.939]]}, "structure_after_r2SCAN": {"cell_angstrom": [10.5, 10.5, 30.0], "elements": "O O Si O O Si O O O O Si Si O Si O O Si Si Si O Si O O O Si Si O O O O Si Si O O O O Si O O O O O Si O Si Si O Si O O O O Si O O O O O O O O Si O Si Si Si O O Si O O O O O Hf O O O O O O Hf Hf Hf Hf O Hf Hf O O O O O O O Hf O Hf O O O O O O Hf O Hf Hf O O Hf O Hf O O O O O Hf Hf Hf O O Hf O O O Hf O O O Hf Hf O O Hf O O O O Hf Hf O O O Mo O Ba O O O O O O O Mo O O O Mo O O O O Mo O Mo Ba O O Mo O", "tags": "1001110011011110011100101001010001101000000101000011000101100111111101012112212121111221111122222121122112221122212211111111222211122122121122221111111111111111111111111111", "positions_angstrom": [[5.462, 6.832, 13.626], [4.109, 6.675, 7.17], [1.584, 4.051, 7.693], [7.557, 8.246, 11.893], [6.137, 5.677, 11.273], [3.118, 3.442, 10.217], [2.352, 7.379, 5.417], [8.678, 5.124, 7.31], [3.172, 1.91, 9.938], [0.057, 3.633, 11.276], [1.629, 8.667, 6.138], [4.006, 7.875, 13.341], [0.831, 7.442, 15.048], [1.458, 9.038, 9.258], [6.366, 0.193, 11.795], [1.655, 8.47, 7.764], [7.398, 9.168, 8.226], [2.338, 10.411, 13.154], [7.601, 9.74, 11.306], [2.602, 3.837, 11.731], [3.836, 0.393, 5.995], [2.869, 3.189, 7.225], [4.808, 8.722, 12.179], [0.127, 3.354, 7.529], [2.736, 6.839, 10.915], [7.943, 5.652, 5.946], [7.91, 9.407, 5.126], [0.03, 9.142, 10.018], [6.96, 10.434, 7.306], [1.32, 6.022, 10.902], [5.672, 6.67, 7.59], [6.789, 10.482, 5.685], [5.194, 10.15, 5.445], [1.963, 0.033, 9.084], [3.674, 0.565, 12.453], [5.534, 3.272, 6.352], [10.414, 9.621, 11.583], [0.074, 8.82, 5.65], [6.182, 8.06, 8.286], [6.534, 6.389, 6.259], [7.602, 4.289, 5.074], [2.514, 9.981, 5.743], [3.943, 3.288, 5.996], [4.504, 10.249, 10.025], [9.007, 8.393, 5.852], [4.804, 10.227, 11.627], [3.984, 0.674, 7.601], [2.973, 6.073, 6.164], [8.116, 2.613, 6.977], [3.692, 1.853, 5.241], [-0.089, 1.767, 16.632], [1.996, 4.156, 9.269], [9.042, 3.619, 7.825], [3.614, 4.779, 5.342], [7.008, 1.477, 5.041], [3.898, 6.259, 9.976], [8.846, 6.849, 5.299], [2.416, 8.29, 10.326], [3.21, 6.678, 12.467], [8.65, 8.45, 7.45], [5.913, 5.393, 8.558], [3.463, 0.588, 9.118], [9.014, 10.386, 11.767], [1.186, 4.648, 11.768], [8.988, 3.943, 10.973], [5.235, 5.332, 10.034], [1.003, 5.204, 13.301], [4.67, 3.833, 10.138], [7.038, 2.917, 5.811], [7.666, 9.702, 9.692], [1.665, 5.462, 6.915], [1.126, 3.49, 18.458], [0.232, 5.574, 24.368], [6.476, 6.526, 19.138], [2.331, 3.827, 20.254], [7.873, 7.316, 22.36], [5.152, 0.32, 22.555], [3.867, 7.435, 18.796], [7.917, 2.064, 24.314], [3.94, 7.821, 15.034], [0.227, 2.074, 24.374], [4.997, 9.225, 19.07], [2.526, 7.238, 20.292], [7.91, 7.362, 20.188], [7.748, 3.734, 20.186], [0.225, 9.077, 24.375], [6.625, 3.815, 23.941], [-0.263, 2.04, 18.99], [9.103, 9.156, 20.678], [0.99, 0.419, 18.743], [6.556, 8.998, 20.335], [4.841, 2.323, 14.068], [7.873, 3.813, 22.356], [7.917, 9.061, 24.32], [5.152, 3.82, 22.551], [1.375, 7.326, 23.946], [-0.098, 0.322, 22.558], [7.247, 6.506, 12.679], [2.623, 7.331, 22.359], [6.501, 2.069, 20.536], [8.854, 3.515, 18.565], [7.873, 0.312, 22.362], [5.152, 7.323, 22.553], [9.1, 7.591, 18.557], [5.066, 2.098, 19.075], [-0.1, 7.325, 22.559], [4.037, 2.071, 22.841], [6.623, 7.316, 23.944], [3.734, 0.335, 18.765], [9.528, 3.5, 14.303], [1.373, 0.325, 23.949], [7.922, 5.56, 24.315], [9.288, 2.07, 22.843], [6.206, 0.403, 18.741], [5.476, 2.068, 24.368], [2.668, 9.076, 24.319], [5.239, 10.223, 15.035], [8.944, 0.366, 18.709], [4.786, 5.542, 18.639], [10.195, 9.261, 18.837], [2.358, 0.347, 20.218], [8.668, 5.53, 20.699], [5.219, 2.074, 16.836], [7.603, 0.324, 20.236], [2.624, 3.823, 22.355], [2.673, 5.575, 24.31], [2.67, 2.078, 24.317], [9.29, 5.569, 22.842], [1.195, 2.137, 20.529], [3.756, 9.146, 20.75], [3.95, 5.497, 20.614], [9.286, 9.072, 22.846], [6.622, 0.315, 23.946], [1.429, 5.63, 20.065], [5.48, 5.569, 24.365], [4.04, 5.572, 22.837], [3.758, 2.072, 20.683], [-0.098, 3.82, 22.557], [3.597, 3.706, 18.621], [9.024, 2.062, 20.698], [1.378, 3.823, 23.944], [4.036, 9.072, 22.844], [5.475, 9.068, 24.372], [2.623, 0.329, 22.362], [5.687, 8.632, 17.194], [10.642, 6.848, 13.658], [1.104, 10.576, 12.087], [8.562, 5.629, 16.991], [2.439, 3.242, 15.756], [10.459, 8.212, 12.454], [7.022, 4.508, 13.943], [8.69, 5.369, 11.622], [5.765, 5.993, 16.495], [7.43, 1.754, 14.842], [0.57, 5.128, 16.401], [8.021, 3.078, 13.713], [2.608, 8.854, 13.342], [8.724, 3.59, 9.416], [9.62, 0.218, 14.482], [5.615, 1.375, 15.28], [6.114, 3.955, 18.93], [3.24, 5.557, 17.01], [0.135, 9.439, 16.723], [7.222, 7.874, 15.035], [0.315, 0.364, 15.676], [1.894, 0.551, 14.594], [1.964, 4.305, 17.022], [3.991, 4.702, 14.247], [9.008, 6.428, 14.089], [1.3, 8.797, 19.989], [5.671, 7.62, 15.75], [8.149, 2.815, 11.891]]}, "run_times": ["melt and quench of 2 cells with the learned potential PET-MAD, 64 runs (172 atoms): 2,215 to 5,011 s each on 4 vCPUs (AMD EPYC, Intel Xeon).", "r²SCAN relaxation, 128 runs (172 atoms): 112 to 2,247 s each on 16 vCPUs (AMD EPYC, Intel Xeon).", "HSE06 single point, 4 runs (172 atoms): 556 to 752 s each on 16 vCPUs (AMD EPYC, Intel Xeon)."]}